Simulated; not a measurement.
{"formula": "Co3PdSb12", "space_group": "R-3", "property": "electric field gradients and quadrupole couplings", "method": {"name": "r²SCAN", "program": "our DFT code", "known_error": "In our tests on 74 crystals, none a known magnet or with a U, 83 quadrupole couplings lay typically 10% from the measured ones, but small ones can be far off, and in four salts with nearly degenerate d orbitals Fe's Mössbauer splittings were mostly 1.6 to 3 times too large."}, "notes": ["The gradients are for atoms at rest. Vzz is the tensor's principal value of largest size. A coupling is the size of eQVzz/h, for the isotope's tabulated quadrupole moment Q (Stone, IAEA, INDC(NDS)-0833, 2021). A site's number counts its element's sites in the structure's order.", "Spin–orbit coupling is left out, which can move the gradients at and beside Sb. In our tests it moved some heavy elements' by next to nothing, and Bi's in Bi₂Se₃ by over half.", "The gradient at Pd is what is left of large parts that cancel. In our repeats of gradients over 0.3 × 10²¹ V/m² that passed our other checks, our DFT code's and VASP's sizes differed by over a quarter at 3 of 36 sites of Pd and 12 of 55 of Pt.", "The gradients are those of the magnetic state, whose order, uneven filling of the orbitals or slight distortion can give a site a gradient or an asymmetry that the structure's symmetry forbids. Where it makes a site's atoms differ, the largest is given. An NQR line leaves out the hyperfine field of that order, which would split it.", "The remaining notes are on the crystal's structure and ground state.", "r²SCAN puts the magnetic metals Cr, Fe and Co too low in energy beside many of their compounds, so one that has been made can seem unstable, most of all where that element is among its competing phases."], "caution": "Some of these results are doubtful; see the notes after them.", "structure": {"cell": {"a": 12.997, "c": 7.905}, "sites": [["Co", "9d", 0.5, 0, 0.5], ["Pd", "3b", 0, 0, 0.5], ["Sb", "18f", 0.0067, 0.1783, 0.3246], ["Sb", "18f", 0.0577, 0.7832, 0.116]], "relaxed_in": "r²SCAN", "starting_structure": "a calculated one, made by putting other elements into a structure from the Materials Project or the Crystallography Open Database and relaxing it with the learned potential PET-OMat"}, "values": {"sites": {"Co": {"Vzz_1e21_V_per_m2": -1.82, "asymmetry": 0.62, "isotope": "59Co", "quadrupole_coupling_size_MHz": 18.5, "highest_NQR_line_MHz": 3.8}, "Pd": {"Vzz_1e21_V_per_m2": -1.98, "asymmetry": 0.0, "isotope": "105Pd", "quadrupole_coupling_size_MHz": 31.7, "highest_NQR_line_MHz": 9.5}, "Sb1": {"Vzz_1e21_V_per_m2": -13.4, "asymmetry": 0.6, "Vzz_axis": "towards a neighbouring Co", "isotope": "121Sb", "quadrupole_coupling_size_MHz": 176, "highest_NQR_line_MHz": 49.6}, "Sb2": {"Vzz_1e21_V_per_m2": -17.9, "asymmetry": 0.59, "Vzz_axis": "at 25° to its shortest bond (to Co)", "isotope": "121Sb", "quadrupole_coupling_size_MHz": 235, "highest_NQR_line_MHz": 66.4}}}, "ground_state": {"method": "r²SCAN", "program": "our DFT code", "energy_above_hull_meV_per_atom": 15, "magnetic_order": "ferromagnetic"}, "notes_on_the_results": {"notes": ["By Löwdin's projections, Sb1's p orbital along the axis of Vzz holds 1.17 electrons, and the two across it 1.06 each on average; Sb2's p orbital along the axis of Vzz holds 1.21 electrons, and the two across it 1.04 each on average. These counts move charge from anions to cations, so they compare only between sites with like neighbours, and to about 0.03 electron. In our tests an imbalance of under 0.2 electron followed the gradient poorly.", "At Co and Pd, a coarser mesh of k-points may change the gradient by up to a quarter, or by 0.04 × 10²¹ V/m² where it is small.", "The remaining notes are on the crystal's structure and ground state.", "DFT often gives a metal weak moments that the real one lacks, so this one's may not be real."]}, "run_times": {"this_property": ["Our DFT code, r²SCAN single point with electric field gradients, 2 runs (16 atoms, spin-polarised): 1.9 min (256 k-points) and 2.1 min (8×8×8 k-mesh) on 16 vCPUs (AMD EPYC).", "Our DFT code, r²SCAN single point (16 atoms, 256 k-points, spin-polarised): 1.8 min on 16 vCPUs (AMD EPYC).", "Together these used 93 vCPU-minutes."]}}